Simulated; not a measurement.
{"formula": "CoAsS", "space_group": "Pmn2_1", "property": "Pockels effect", "method": {"name": "r²SCAN perturbation theory for χ⁽²⁾, the Raman tensors, the Born charges and the vibrations at Γ, in a clamped cell at 0 K and at low optical frequency", "program": "The DFT code, with our own scripts for combining those by Veithen, Gonze and Ghosez's formula", "known_error": "The error of these figures isn't known, since our tests against measurement counted no such run."}, "caution": "The crystal's structure or ground state is in some doubt; see the notes after the results.", "values": {"largest_r_pm_per_V": null, "largest_n3r_pm_per_V": null, "largest_n3r_over_the_permittivity_along_the_field_pm_per_V": null}, "structure": {"cell": {"a": 3.467, "b": 4.585, "c": 5.546}, "sites": [["Co", "2a", 0, 0.2388, 0], ["As", "2a", 0, 0.4585, 0.3758], ["S", "2a", 0, 0.0512, 0.6258]], "relaxed_in": "r²SCAN", "starting_structure": "a measured one from the Crystallography Open Database"}, "ground_state": {"method": "r²SCAN", "program": "dft", "energy_above_hull_meV_per_atom": 0, "magnetic_order": "none"}, "notes_on_the_results": {"notes": ["This run failed a check, so its figures are only in these notes, as calculated, and aren't given as values. In r²SCAN the gap is only 0.09 eV, under our limit of 0.3 eV, below which a response of third order may be far off. In r²SCAN the gap is only 0.09 eV, under our limit of 0.1 eV, below which the response to a field may not be converged.", "The electrons' response keeps r²SCAN's own gap, which is about 0.2 eV on its k-mesh, though a mesh can miss the band edges. The cell is clamped, as above its acoustic resonances, so the part that a piezoelectric strain adds is left out.", "r in pm/V, with its electrons' and its ions' parts in brackets, and x, y and z along a, b and c: r₄₂ = −0.83 (−1.03, +0.20), r₂₃ = −0.79 (−0.99, +0.20), r₃₃ = −0.42 (−0.32, −0.10), r₅₁ = +0.28 (+0.05, +0.24), r₁₃ = +0.21 (+0.05, +0.16), and symmetry gives the rest.", "The largest coefficient for any polarisation of the light and direction of the field is 1.03 pm/V, for light polarised at θ = 50° from z and φ = 90° from x, and a field at θ = 52° from z and φ = 90° from x. The clamped permittivity along that field is 23.0.", "Of that coefficient, taken as positive, the electrons give +1.24 pm/V and the ions −0.20. The ions' largest parts come from the vibrations at 287 cm⁻¹ (−0.16 pm/V, with its kinetic energy 47% on Co, 38% on As and 15% on S), 270 cm⁻¹ (+0.12 pm/V, with 48% on Co, 38% on As and 14% on S) and 316 cm⁻¹ (−0.10 pm/V, with 52% on As and 44% on Co).", "The electrons' refractive index n at low frequency is 4.233 for light polarised along a, 4.360 along b and 4.287 along c. A field E changes the refractive index n by −n³rE/2.", "The product n³r reaches 84.0 pm/V, for about the same light and field as r.", "The ratio of n³r to the clamped permittivity along the field reaches 3.65 pm/V, for about the same light and field as r.", "The remaining notes are on the crystal's structure and ground state.", "The crystal's relaxation began in space group P2_1 with 6 atoms in the primitive cell, and ended within 0.03 Å of the higher symmetry of space group Pmn2_1.", "In r²SCAN, a gap as narrow as this crystal's is often half the real one, or less."]}, "run_times": {"this_property": ["r²SCAN DFPT Raman tensors and χ⁽²⁾ with their ground state (6 atoms, 140 k-points, 616-point k-mesh for the density and further k-points of its own for the field's response): 98 s on 16 vCPUs (AMD EPYC).", "r²SCAN DFPT Γ-point phonons, permittivity and Born charges with their ground state (6 atoms, 240 k-points, further k-points of its own for the field's response): 31 s on 16 vCPUs (AMD EPYC).", "Together these used 34 vCPU-minutes."]}}